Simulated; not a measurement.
{"formula": "La4CoAu3", "space_group": "P4/mmm", "property": "magnetic ground state among collinear orders", "method": {"name": "r²SCAN", "program": "dft", "known_error": "On metals of V to Ni other than oxides and halides in our tests, it told rightly whether a magnet has a net moment or is an antiferromagnet in 82 of 96, made strong magnets' net moments 14% too large on average, and gave moments to 13 of 22 that have no magnetic order. Its competing phases and elements may have used any of our builds. Put on one zero, their energies agreed within 0.13 meV per atom in nine of ten, but about one magnetic run in fifty ended in another state."}, "notes": ["The moments are spins alone, and a site's is that within a sphere whose radius is about 0.4 of its atom's shortest bond.", "A label such as La1 counts that element's sites, in the structure's order.", "The values with spin–orbit coupling rest on a further run, with no atom moved and the spins started along c. All the others leave it out.", "r²SCAN puts the magnetic metals Cr, Fe and Co too low in energy beside many of their compounds, so one that has been made can seem unstable, most of all where that element is among its competing phases.", "Plain r²SCAN's moments in the antiferromagnetic metals that we tested were about right where the measured ones are large, but 1 to 2 μB too high where those are about 2 μB or less. Plain r²SCAN also gives moments, small or large, to many metals that have no magnetic order."], "caution": "Some of these results are doubtful; see the notes after them.", "values": {"magnetic_order": "antiferromagnetic", "kind_of_order_is_decided_in_this_method": true, "net_moment_μB_per_formula_unit": 0.0, "site_moments_μB": {"La1": [0.16, -0.16], "Co": [1.66, -1.66]}, "with_spin_orbit": {"sizes_of_spin_moments_μB": {"La": {"from": 0.01, "to": 0.15}, "Co": 1.66}}, "without_it_on_the_same_k_points": {"sizes_of_spin_moments_μB": {"La": {"from": 0.01, "to": 0.16}, "Co": 1.67}}, "list_of_orders": [{"order": "the ground state's order (spins opposed in none of the Co–Co pairs at 3.71 Å and all at 15.05 Å)", "energy_meV_per_magnetic_atom": -6.0}, {"order": "spins opposed in none of the Co–Co pairs at 3.71 Å and half at 15.05 Å", "energy_meV_per_magnetic_atom": -3.0}, {"order": "parallel spins", "energy_meV_per_magnetic_atom": 0}, {"order": "spins opposed in 1/4 of the Co–Co pairs at 3.71 Å and none at 15.05 Å", "energy_meV_per_magnetic_atom": 35}, {"order": "spins opposed in all of the Co–Co pairs at 3.71 Å and all at 15.05 Å", "energy_meV_per_magnetic_atom": 157}]}, "structure": {"cell": {"a": 3.712, "c": 15.046}, "sites": [["La", "2g", 0, 0, 0.1153], ["La", "2g", 0, 0, 0.3724], ["Co", "1c", 0.5, 0.5, 0], ["Au", "1d", 0.5, 0.5, 0.5], ["Au", "2h", 0.5, 0.5, 0.2443]], "relaxed_in": "r²SCAN", "starting_structure": "a guess, made by putting other elements into a known structure and scaling its cell"}, "ground_state": {"method": "r²SCAN", "program": "dft", "energy_above_hull_meV_per_atom": 85}, "notes_on_the_results": {"notes": ["By their coarse meshes of k-points, the list's energies can be several meV off.", "Spins are parallel out to 14.85 Å, and opposed in all of the Co–Co pairs at 15.05 Å and in none at 15.30 Å. The spins form alternating (001) layers, 15.0 Å apart.", "This is the lowest state found from nine collinear starts. The list's distances and energies, per Co, are from rougher runs with fewer k-points, on the structure relaxed from parallel spins. With the full k-points, and relaxed only where that promised a gain, this state lies 9.5 meV per Co below parallel spins. Relaxing this order promised next to no gain, so its structure is the one to which the parallel start relaxed. The list leaves out further states, from +83 up."]}}